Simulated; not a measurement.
{"series": "B as an interstitial at the grain boundaries of TiSi2 (C54)", "what_changes": "the boundary", "about": "These values are gathered from the members' own records, and the series may have further members that aren't given here. A pair of members is compared in the methods that have both. The methods disagree on it if two put it in opposite orders, each by more than any stated margin, and it's otherwise too close to tell if one is within that margin. Signs are counted likewise. A percentage is null where the mean size is within the margin. Agreement between methods doesn't show that they're right.", "quantities": [{"quantity": "segregation energy, in eV: the guest's lowest form at the boundary less its lowest in the bulk, so negative where it's bound", "methods_and_checks": ["r²SCAN relaxations, from a learned potential's search, with the other methods as single points on those structures, scaled to their own lattices. They're at 0 K, with one guest in a small periodic cell. A guest is kept to its named sort of site, in the bulk too, though it may prefer another. In our tests on 6 cases in conducting compounds, twice the area moved the lowest segregation energy by 0.03 eV on average (3% of the mean size, and at most 0.05 eV), and the change in the work of separation by 0.02 eV on average (2% of the mean size, and at most 0.03 eV). Harder searches on other potentials found a form over 0.05 eV lower, in the bulk or at the boundary, in 1 of 20 random cases, and on the faces in 1 of 20. The wider cells were of NiAl, RuAl and TiN, the searches were in those, ZrN and TaN, and neither had a silicide or an antisite. An added guest in a conducting compound has many forms. Too few measurements could be compared to pass or fail our segregation energies in conducting compounds. Against the only one, a loosely measured free energy in NiAl, r²SCAN bound the guest too strongly, by 438% of the measured size."], "members": [{"member": "(011) twin boundary", "r²SCAN": -0.09, "PBEsol": -0.11, "RPBE": -0.1}, {"member": "(101) twin boundary", "r²SCAN": 0.22, "PBEsol": 0.22, "RPBE": 0.18}, {"member": "(131) twin boundary", "r²SCAN": -0.32, "PBEsol": -0.28, "RPBE": -0.31}, {"member": "(113) twin boundary", "r²SCAN": -0.74, "PBEsol": -0.84, "RPBE": -0.72}], "agreement": {"margin": 0.05, "all methods": {"on_each_member's_sign": {"agree": 4, "disagree": 0}, "on_each_pair's_order": {"agree": 6, "disagree": 0}}, "PBEsol against r²SCAN": {"on_each_member's_sign": {"agree": 4, "disagree": 0}, "on_each_pair's_order": {"agree": 6, "disagree": 0}, "mean_difference": -0.02, "mean_absolute_difference_as_percent_of_the_mean_size": 11.7, "mean_absolute_difference_in_changes_between_members_as_percent_of_their_mean_size": 14.1}, "RPBE against r²SCAN": {"on_each_member's_sign": {"agree": 4, "disagree": 0}, "on_each_pair's_order": {"agree": 6, "disagree": 0}, "mean_difference": -0.005, "mean_absolute_difference_as_percent_of_the_mean_size": 5.8, "mean_absolute_difference_in_changes_between_members_as_percent_of_their_mean_size": 6.4}}}, {"quantity": "change in the ideal work of separation, in eV for each guest, when the boundary is parted into two free faces, with the guest in its lowest form on or just under either face", "methods_and_checks": ["r²SCAN relaxations, from a learned potential's search, with the other methods as single points on those structures, scaled to their own lattices. They're at 0 K, with one guest in a small periodic cell. A guest is kept to its named sort of site, in the bulk too, though it may prefer another. In our tests on 6 cases in conducting compounds, twice the area moved the lowest segregation energy by 0.03 eV on average (3% of the mean size, and at most 0.05 eV), and the change in the work of separation by 0.02 eV on average (2% of the mean size, and at most 0.03 eV). Harder searches on other potentials found a form over 0.05 eV lower, in the bulk or at the boundary, in 1 of 20 random cases, and on the faces in 1 of 20. The wider cells were of NiAl, RuAl and TiN, the searches were in those, ZrN and TaN, and neither had a silicide or an antisite. An added guest in a conducting compound has many forms. Too few measurements could be compared to pass or fail our changes to cohesion in conducting compounds. r²SCAN had the right sign for 0 of 2 guests that mechanical tests find to strengthen NiAl's boundaries, or for 2 of 2 with the guest left where the cut finds it. No other compound was checked."], "members": [{"member": "(011) twin boundary", "note": "Relaxed again without the guest, the host of the lowest form on the faces ends in another form, 0.21 eV below the clean parted cell in r²SCAN. The guest's energies there count from that host. If it takes that form only once the guest has gone, they're too high by as much. A form that counts on the faces moves three or more of the host's atoms by over 0.6 Å in this narrow cell, so its energy may depend on the coverage. Relaxed again without the guest, the host of the form that the cut leaves ends in another form, 0.14 eV below the clean parted cell in r²SCAN. The guest's energies there count from that host. If it takes that form only once the guest has gone, they're too high by as much.", "r²SCAN": -1.09, "PBEsol": -1.01, "RPBE": -1.03}, {"member": "(101) twin boundary", "note": "The host's moves on the faces count from a stored cell, which moves by up to 0.6 Å with no guest. A form that counts on the faces moves three or more of the host's atoms by over 0.6 Å in this narrow cell, so its energy may depend on the coverage. In r²SCAN, on the faces, the cell without the guest is magnetic, which may be an artefact.", "r²SCAN": -1.34, "PBEsol": -1.27, "RPBE": -1.29}, {"member": "(131) twin boundary", "r²SCAN": -0.43, "PBEsol": -0.42, "RPBE": -0.4}, {"member": "(113) twin boundary", "note": "A form that counts on the faces moves three or more of the host's atoms by over 0.6 Å in this narrow cell, so its energy may depend on the coverage. So its faces are metastable, and the value of a guest that disturbs them is unsure by up to about 0.5 eV. ", "r²SCAN": -0.55, "PBEsol": -0.45, "RPBE": -0.52}], "agreement": {"margin": 0.05, "all methods": {"on_each_member's_sign": {"agree": 4, "disagree": 0}, "on_each_pair's_order": {"agree": 5, "disagree": 0, "too_close_to_tell": 1}}, "PBEsol against r²SCAN": {"on_each_member's_sign": {"agree": 4, "disagree": 0}, "on_each_pair's_order": {"agree": 5, "disagree": 0, "too_close_to_tell": 1}, "mean_difference": 0.065, "mean_absolute_difference_as_percent_of_the_mean_size": 7.6, "mean_absolute_difference_in_changes_between_members_as_percent_of_their_mean_size": 8.6}, "RPBE against r²SCAN": {"on_each_member's_sign": {"agree": 4, "disagree": 0}, "on_each_pair's_order": {"agree": 6, "disagree": 0}, "mean_difference": 0.0425, "mean_absolute_difference_as_percent_of_the_mean_size": 5.0, "mean_absolute_difference_in_changes_between_members_as_percent_of_their_mean_size": 3.4}}}]}